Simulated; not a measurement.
{"material": "amorphous SiO₂/largely crystalline HfO₂ with an oxide layer of 75% Pa and 25% Ga", "family": "dipole layers between amorphous silica and largely crystalline hafnia", "design": {"dopant": "Pa", "codopant": "Ga", "share": 25}, "added_cations_1e14_per_cm2": {"Ga": 1.81, "Pa": 5.44}, "method": "Learned potentials made this structure. NEP89 quenched the two films, and PET-MAD relaxed them, and then, with every mass set to 25 u, melted the middle of the stack at 5000 K, held it at 3200 K for 4.5 ps, cooled it to 1400 K in 9 ps and then to 100 K, and relaxed it. r²SCAN at 500 eV (PAW, Γ point, dipole correction) then relaxed it for up to 12 steps, towards 0.12 eV/Å. Atoms tagged 0 stayed where the potentials put them, and those tagged 2 moved as one body. The undoped stacks' and crystalline oxides' values were calculated beforehand in the DFT code, with the same PAW files. A threshold shift is the vacuum step of a blank, which is the same stack with a layer of HfO₂, less this stack's.", "check_against_measurements": "This method missed its check: for six elements, differences between mean shifts were 0.32 V off, where 0.25 was allowed and predicting no change gives 0.44. That supports a large change's direction, and not its size. The other quantities are unchecked. No measured shift was compared for Ga. No measured shift was compared for Pa.", "limits": "There is no silicon channel, gate metal or fixed charge, and the layer was put at the interface by hand. The potentials have no explicit long-range electrostatics. PET-MAD's energies favour large dipoles more than r²SCAN's do, so it probably exaggerates differences between layers. The slab's free faces can set its gap. The melt's height is fixed by an assumed volume for each oxide, which the added thickness mostly repeats.", "note": "This is one small glass. Its step scatters from glass to glass by 0.6 to 1.2 V, depending on the layer, so only the mean of many is a prediction. A state's shares are as the DFT code divides it among the atoms, and another division would give other shares.", "zero_of_the_shifts": "The blank only adds HfO₂ to HfO₂, which should shift nothing, yet its vacuum step lies 0.26 ± 0.05 V from that of the stack with no layer, for an unknown cause. So the zero of these shifts is unsure by about that much, and those from the blank were mostly more negative than the measured ones. This layer's mean shift is negative from the blank and positive from the stack with no layer, so the calculation doesn't show which way it moves a threshold.", "threshold_shift_of_all_cells_V": {"mean": -0.136, "standard_error": 0.065, "cells": 128, "mean_from_the_stack_with_no_layer": 0.129}, "r2SCAN": {"vacuum_step_hafnia_less_silica_eV": -1.118, "slab_gap_eV": 2.81, "highest_filled_state_shares": {"Si": 0.0, "O": 0.96, "Hf": 0.04, "Ga": 0.0, "Pa": 0.0}, "lowest_empty_state_shares": {"Si": 0.0, "O": 0.1, "Hf": 0.01, "Ga": 0.0, "Pa": 0.9}, "threshold_shift_V": -1.024, "largest_force_left_eV_per_angstrom": 0.059, "dopants": {"Ga": {"effective_coordination_number": 4.37, "oxygen_bond_angstrom": 1.9, "share_of_its_oxygens_on_Si": 0.22, "share_of_its_oxygens_on_Hf": 0.44}, "Pa": {"effective_coordination_number": 5.16, "oxygen_bond_angstrom": 2.157, "share_of_its_oxygens_on_Si": 0.44, "share_of_its_oxygens_on_Hf": 0.41}}, "Si_O_Si_bridges": 39, "oxygens_on_one_Si": 18, "O_O_bonds": 0}, "structure_from_the_learned_potentials": {"cell_angstrom": [10.5, 10.5, 30.0], "elements": "Si Si O O O Si O Si Si O O Si O O Si O O O O O O Si O O Si Si Si Si O O O Si O O O O Si O Si O O O O O Si O O O Si O O Si O Si O O Si O O O Si O Si O O O O O Si O Si O Hf O Hf O O O O O O O O O Hf Hf Hf Hf O O O O O O O Hf Hf Hf O O O O O Hf Hf O O O O Hf O Hf O O O Hf O Hf Hf O Hf O O Hf O O O O Hf Hf Hf O Hf O O O O O Hf O Hf O O O O O Ga O Pa O O Pa O O O O Pa O Ga O O O O Pa O Pa O O O Pa", "tags": "11010011101110000100101101000010011000100000001101111100010111110011101111111111112121212122211211222122222122221212212212121221212111212111122211111111111111111111111111", "positions_angstrom": [[9.188, 2.523, 12.728], [5.792, 7.548, 9.746], [6.332, 1.3, 5.428], [0.397, 0.265, 10.428], [5.314, 8.679, 8.636], [4.929, 1.329, 6.282], [7.102, 0.19, 11.036], [7.165, 3.577, 10.481], [2.858, 9.489, 16.256], [9.841, 3.925, 7.156], [6.233, 2.35, 9.927], [7.662, 6.697, 17.558], [0.053, 2.392, 11.834], [1.359, 10.039, 5.675], [8.41, 9.022, 7.622], [3.289, 8.158, 5.855], [5.456, 6.79, 6.652], [6.198, 4.678, 11.164], [3.045, 9.826, 7.868], [9.927, 9.384, 7.194], [4.575, 6.626, 10.242], [8.284, 3.799, 7.617], [1.208, 8.281, 11.391], [1.704, 10.309, 15.502], [10.483, 0.13, 6.32], [0.188, 6.29, 14.253], [7.74, 1.018, 6.203], [6.879, 6.454, 7.346], [4.402, 2.863, 6.362], [0.426, 1.409, 7.19], [7.156, 6.999, 16.055], [3.821, 6.833, 6.634], [3.861, 0.31, 5.592], [8.445, 1.202, 13.346], [0.661, 7.768, 14.72], [8.003, 7.577, 7.018], [0.567, 2.962, 7.582], [3.082, 6.84, 8.113], [0.799, 1.886, 10.469], [7.867, 2.301, 7.189], [8.279, 9.181, 9.214], [9.19, 0.723, 5.449], [6.716, 6.516, 8.965], [3.444, 5.372, 6.008], [4.472, 10.071, 8.641], [1.948, 3.514, 7.007], [5.186, 1.608, 12.16], [4.561, 0.129, 10.152], [2.856, 9.693, 6.238], [0.993, 6.032, 12.854], [9.53, 3.399, 14.048], [3.427, 5.859, 9.363], [6.617, 8.182, 10.975], [7.769, 7.224, 14.502], [8.104, 3.951, 9.209], [0.556, 2.949, 9.2], [3.469, 4.04, 6.958], [3.411, 7.278, 12.669], [7.447, 10.14, 6.984], [9.056, 6.284, 14.156], [5.76, 1.059, 10.754], [0.363, 10.213, 13.069], [1.991, 6.912, 11.872], [9.104, 3.315, 17.127], [3.98, 4.497, 8.463], [5.157, 0.792, 7.816], [2.272, 5.925, 10.532], [9.17, 9.026, 11.565], [0.22, 9.584, 11.588], [7.414, 4.981, 6.921], [7.819, 9.274, 10.748], [0.571, 5.36, 15.571], [5.845, 3.948, 19.056], [7.448, 2.656, 18.815], [7.723, 1.252, 20.374], [5.868, 2.839, 20.906], [5.88, 7.677, 20.901], [2.658, 0.187, 20.368], [7.815, 4.982, 20.006], [4.211, 1.637, 14.813], [5.998, 0.21, 20.417], [0.729, 10.332, 18.866], [2.404, 9.634, 24.563], [4.064, 4.955, 19.716], [2.402, 2.95, 23.038], [0.573, 6.73, 17.468], [5.902, 8.199, 23.043], [9.521, 9.225, 19.088], [4.152, 6.796, 22.557], [1.523, 2.462, 14.396], [9.404, 9.63, 24.568], [7.652, 9.318, 22.75], [2.402, 1.574, 24.51], [9.465, 0.183, 20.687], [2.634, 8.013, 20.853], [4.154, 0.285, 24.135], [0.728, 1.282, 20.384], [4.259, 2.049, 16.794], [2.403, 6.824, 24.513], [0.653, 9.317, 22.747], [0.656, 6.797, 22.556], [9.171, 8.076, 20.847], [0.652, 4.068, 22.745], [5.903, 2.951, 23.038], [7.654, 0.283, 24.136], [2.4, 4.382, 24.564], [7.651, 6.798, 22.557], [9.507, 1.06, 16.005], [4.152, 1.546, 22.554], [7.653, 5.534, 24.136], [0.655, 1.546, 22.552], [9.403, 2.95, 23.037], [7.804, 7.92, 18.643], [5.904, 4.379, 24.567], [4.348, 2.347, 18.871], [4.152, 5.534, 24.138], [7.654, 1.546, 22.553], [7.659, 6.901, 20.471], [0.654, 5.533, 24.135], [9.403, 6.821, 24.51], [2.309, 9.056, 19.116], [4.153, 4.068, 22.749], [0.541, 2.577, 18.859], [9.403, 8.2, 23.042], [2.339, 2.796, 20.756], [4.156, 9.32, 22.746], [9.403, 1.57, 24.506], [9.377, 2.772, 20.804], [2.404, 8.2, 23.04], [4.369, 1.259, 20.542], [0.654, 0.285, 24.134], [6.381, 1.466, 16.367], [4.142, 6.817, 20.457], [8.253, 0.27, 18.516], [5.902, 9.628, 24.572], [9.074, 5.904, 17.684], [9.404, 4.38, 24.565], [9.881, 8.512, 17.019], [2.258, 3.828, 18.876], [6.245, 3.418, 13.962], [9.369, 3.958, 19.07], [5.904, 1.568, 24.505], [7.654, 4.068, 22.748], [5.9, 6.819, 24.512], [0.675, 7.799, 19.136], [2.154, 8.261, 17.124], [8.047, 1.564, 17.2], [3.094, 10.247, 12.882], [2.97, 1.762, 12.861], [2.52, 5.66, 17.548], [6.325, 5.931, 18.202], [0.248, 3.028, 15.772], [2.399, 2.916, 17.05], [5.043, 3.959, 17.163], [5.698, 9.843, 13.719], [2.374, 1.954, 10.797], [10.166, 9.654, 15.067], [0.594, 5.062, 18.932], [4.105, 8.849, 13.521], [8.134, 3.144, 11.683], [3.897, 8.565, 15.376], [6.528, 6.722, 13.594], [4.121, 7.734, 18.66], [4.312, 6.437, 16.828], [3.548, 10.481, 17.367], [6.362, 1.255, 14.085], [8.26, 8.767, 14.476], [3.58, 3.858, 12.746], [4.269, 5.644, 15.04], [5.22, 5.076, 13.042]]}, "structure_after_r2SCAN": {"cell_angstrom": [10.5, 10.5, 30.0], "elements": "Si Si O O O Si O Si Si O O Si O O Si O O O O O O Si O O Si Si Si Si O O O Si O O O O Si O Si O O O O O Si O O O Si O O Si O Si O O Si O O O Si O Si O O O O O Si O Si O Hf O Hf O O O O O O O O O Hf Hf Hf Hf O O O O O O O Hf Hf Hf O O O O O Hf Hf O O O O Hf O Hf O O O Hf O Hf Hf O Hf O O Hf O O O O Hf Hf Hf O Hf O O O O O Hf O Hf O O O O O Ga O Pa O O Pa O O O O Pa O Ga O O O O Pa O Pa O O O Pa", "tags": "11010011101110000100101101000010011000100000001101111100010111110011101111111111112121212122211211222122222122221212212212121221212111212111122211111111111111111111111111", "positions_angstrom": [[9.263, 2.542, 12.722], [5.798, 7.555, 9.739], [6.332, 1.3, 5.428], [0.372, 0.283, 10.372], [5.314, 8.679, 8.636], [4.929, 1.329, 6.282], [7.131, 0.213, 11.036], [7.194, 3.563, 10.48], [2.948, 9.724, 16.153], [9.841, 3.925, 7.156], [6.235, 2.361, 9.915], [7.777, 6.947, 17.464], [0.123, 2.384, 11.83], [1.359, 10.039, 5.675], [8.41, 9.022, 7.622], [3.289, 8.158, 5.855], [5.456, 6.79, 6.652], [6.285, 4.706, 11.157], [3.045, 9.826, 7.868], [9.927, 9.384, 7.194], [4.594, 6.613, 10.238], [8.284, 3.799, 7.617], [1.264, 8.331, 11.216], [1.744, 10.442, 15.37], [10.483, 0.13, 6.32], [0.249, 6.352, 14.286], [7.74, 1.018, 6.203], [6.879, 6.454, 7.346], [4.402, 2.863, 6.362], [0.426, 1.409, 7.19], [7.219, 7.193, 15.958], [3.821, 6.833, 6.634], [3.861, 0.31, 5.592], [8.554, 1.208, 13.364], [0.639, 7.718, 15.092], [8.003, 7.577, 7.018], [0.567, 2.962, 7.582], [3.082, 6.84, 8.113], [0.824, 1.885, 10.439], [7.867, 2.301, 7.189], [8.279, 9.181, 9.214], [9.19, 0.723, 5.449], [6.716, 6.516, 8.965], [3.444, 5.372, 6.008], [4.472, 10.071, 8.641], [1.948, 3.514, 7.007], [5.221, 1.646, 12.152], [4.585, 0.13, 10.153], [2.856, 9.693, 6.238], [1.063, 6.264, 12.884], [9.617, 3.463, 14.001], [3.438, 5.86, 9.355], [6.609, 8.204, 10.971], [7.857, 7.324, 14.407], [8.104, 3.951, 9.209], [0.556, 2.949, 9.2], [3.469, 4.04, 6.958], [3.473, 7.439, 12.573], [7.447, 10.14, 6.984], [9.13, 6.352, 14.103], [5.777, 1.066, 10.746], [0.428, 10.103, 13.008], [2.056, 7.023, 11.81], [9.201, 3.533, 17.05], [3.98, 4.497, 8.463], [5.157, 0.792, 7.816], [2.295, 5.943, 10.54], [9.189, 9.001, 11.522], [0.231, 9.574, 11.497], [7.414, 4.981, 6.921], [7.821, 9.28, 10.742], [0.651, 5.294, 15.465], [5.942, 4.23, 18.967], [7.528, 2.96, 18.724], [7.83, 1.578, 20.312], [5.96, 3.2, 20.815], [5.993, 7.963, 20.798], [2.779, 0.498, 20.25], [8.002, 5.316, 19.897], [4.31, 1.774, 14.724], [6.104, 0.555, 20.387], [0.819, 10.632, 18.814], [2.523, 9.976, 24.472], [4.148, 5.279, 19.571], [2.52, 3.291, 22.947], [0.684, 7.057, 17.277], [6.02, 8.54, 22.953], [9.607, 9.542, 19.021], [4.271, 7.137, 22.467], [1.54, 2.432, 14.324], [9.522, 9.972, 24.477], [7.77, 9.659, 22.66], [2.52, 1.915, 24.419], [9.565, 0.514, 20.612], [2.735, 8.315, 20.769], [4.273, 0.626, 24.044], [0.838, 1.6, 20.298], [4.345, 2.297, 16.69], [2.521, 7.166, 24.422], [0.771, 9.659, 22.657], [0.774, 7.138, 22.466], [9.278, 8.402, 20.76], [0.771, 4.409, 22.654], [6.021, 3.292, 22.947], [7.772, 0.625, 24.045], [2.519, 4.724, 24.474], [7.769, 7.139, 22.466], [9.536, 1.222, 15.973], [4.27, 1.888, 22.463], [7.771, 5.875, 24.046], [0.773, 1.887, 22.461], [9.521, 3.291, 22.947], [7.922, 8.17, 18.542], [6.022, 4.72, 24.476], [4.511, 2.61, 18.745], [4.271, 5.875, 24.048], [7.772, 1.887, 22.462], [7.784, 7.207, 20.399], [0.772, 5.875, 24.045], [9.522, 7.162, 24.42], [2.376, 9.326, 19.042], [4.271, 4.41, 22.659], [0.671, 2.858, 18.737], [9.521, 8.541, 22.951], [2.472, 3.116, 20.641], [4.274, 9.662, 22.656], [9.521, 1.911, 24.416], [9.506, 3.094, 20.693], [2.522, 8.542, 22.95], [4.461, 1.581, 20.461], [0.772, 0.626, 24.043], [6.461, 1.73, 16.282], [4.248, 7.124, 20.362], [8.301, 0.558, 18.466], [6.02, 9.969, 24.481], [9.21, 6.201, 17.487], [9.522, 4.722, 24.474], [9.926, 8.928, 16.959], [2.36, 4.138, 18.748], [6.309, 3.532, 13.872], [9.51, 4.26, 18.955], [6.022, 1.91, 24.414], [7.772, 4.41, 22.657], [6.018, 7.161, 24.422], [0.741, 8.075, 18.998], [2.242, 8.577, 17.086], [8.113, 1.846, 17.15], [3.168, 10.378, 12.805], [3.005, 1.888, 12.825], [2.597, 5.947, 17.36], [6.445, 6.178, 18.107], [0.351, 3.119, 15.745], [2.512, 3.168, 16.942], [5.07, 4.296, 17.072], [5.781, 9.962, 13.686], [2.397, 1.95, 10.77], [10.198, 9.833, 15.012], [0.716, 5.349, 18.796], [4.177, 9.0, 13.445], [8.17, 3.074, 11.66], [3.955, 8.74, 15.302], [6.639, 6.815, 13.48], [4.198, 7.99, 18.564], [4.449, 6.601, 16.767], [3.64, 10.787, 17.192], [6.444, 1.379, 14.036], [8.403, 8.843, 14.359], [3.668, 3.971, 12.707], [4.416, 5.891, 14.933], [5.295, 5.19, 12.987]]}, "run_times": ["melt and quench of 2 cells with the learned potential PET-MAD, 64 runs (170 atoms): 2,707 to 6,638 s each on 4 vCPUs (AMD EPYC, Intel Xeon).", "r²SCAN relaxation, 128 runs (170 atoms): 291 to 1,567 s each on 16 vCPUs (AMD EPYC, Intel Xeon).", "HSE06 single point, 4 runs (170 atoms): 476 to 1,054 s each on 16 vCPUs (AMD EPYC, Intel Xeon)."]}